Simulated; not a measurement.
{"formula": "Rb3NaAu2As2", "space_group": "Pm", "property": "spin–orbit splittings at the band edges", "method": {"name": "r²SCAN with spin–orbit coupling", "program": "dft", "known_error": "In our tests on 11 semiconductors with no atom heavier than tellurium, r²SCAN's split-off energies were typically 5% under the measured ones (in Carrier and Wei, arXiv:cond-mat/0403409), while its gaps are usually too narrow, and its spin splittings have had only one test against measurement (Sakano et al., arXiv:1205.3005)."}, "notes": ["The bands, and so the gap, were made self-consistent with spin–orbit coupling, with no atom moved.", "Coordinates of k are in the reciprocal axes of the conventional cell."], "caution": "The crystal's structure or ground state is in some doubt; see the notes after the results.", "values": {"r²SCAN_gap_without_the_coupling_eV": 1.08, "r²SCAN_gap_with_the_coupling_eV": 1.0, "valence_top_at": "near k = (0.49, 0.02, −0.51)", "conduction_bottom_at": "near k = (0, 0.01, 0)", "valence_spin_splitting_meV": 4, "valence_spin_splitting_coefficient_α_eV_Å": 0.1, "conduction_spin_splitting_meV": 16, "conduction_spin_splitting_coefficient_α_eV_Å": 0.6}, "structure": {"cell": {"a": 6.213, "b": 6.169, "c": 6.465, "beta": 105.22}, "sites": [["Rb", "1a", 0, 0, 0], ["Rb", "1a", 0.3586, 0, 0.6702], ["Rb", "1b", 0.0735, 0.5, 0.3434], ["Na", "1b", 0.6939, 0.5, 0.6483], ["Au", "2c", 0.5414, 0.2478, 0.1885], ["As", "1a", 0.7923, 0, 0.4506], ["As", "1b", 0.3265, 0.5, 0.9071]], "relaxed_in": "r²SCAN+rVV10", "starting_structure": "a calculated one from the Open Quantum Materials Database"}, "ground_state": {"method": "r²SCAN+rVV10", "program": "dft", "energy_above_hull_meV_per_atom": 33, "magnetic_order": "none"}, "notes_on_the_results": {"notes": ["Without the coupling, neither edge is a threefold level that lies clear of the other bands, so no split-off energy is given.", "Spins at the valence edge: the band's two branches lie 3.7 meV apart. The edge lies 0.022 Å⁻¹ from the zone-boundary point k = (0.5, 0, −0.5), where time reversal makes them meet, and under 1 meV higher than the band there. Near that point they part by 2αk, with a linear coefficient α of 0.10 eV Å along [0 1 0], under 0.05 roughly along [3 0 2], and next to nothing at right angles to both. The spins turn the opposite way to k as k goes round the point, in Dresselhaus's pattern. Their component along any one axis makes up at most 85% of their squared length, with each direction of k weighted by its splitting squared. Rashba's pattern makes up 14% of the spins' squared length, with the same weights.", "Spins at the conduction edge: the band's two branches lie 16 meV apart. The edge lies 0.014 Å⁻¹ from Γ, where time reversal makes them meet, and 3.6 meV lower than the band there. Near Γ they part by 2αk, with a linear coefficient α of 0.60 eV Å along [0 1 0], 0.17 along [1 0 1], and next to nothing at right angles to both. The spins keep mostly to one axis, along [3 0 −2]. Their component along it makes up 93% of their squared length, with each direction of k weighted by its splitting squared. Rashba's pattern makes up 52% of the spins' squared length, with the same weights.", "The remaining notes are on the crystal's structure and ground state.", "At its size, the gap in r²SCAN+rVV10 is typically 20 to 40% too narrow, by our tests, and can be under half the real one."]}, "run_times": {"this_property": ["r²SCAN single point, 2 runs (8 atoms): 19 s (36 k-points) and 45 s (150 k-points) on 4 vCPUs (Intel Xeon).", "r²SCAN single point with band energies, 2 runs (8 atoms, 36 k-points): 21 s (bands at 10 k-points) and 57 s (bands at 112 k-points) on 4 vCPUs (Intel Xeon).", "r²SCAN+SOC single point with band energies (8 atoms, 36 k-points, with a search for the band edges over many further k-points): 48 s on 16 vCPUs (Intel Xeon).", "Together these used 22 vCPU-minutes."]}}